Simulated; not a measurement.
{"property": "adsorption energy", "adsorbate": "IF5", "adsorbate_name": "iodine pentafluoride", "adsorbate_formula": "F5I", "surface": "bare Cu(111)", "series": ["Adsorption of fluorinating gases on bare Cu(111), changing the gas", "Adsorption of the compounds MF5 on bare Cu(111), changing the central atom M", "Adsorption of IF5 on the metals, nitrides and oxides that meet in selective deposition, changing the surface"], "definition": "The energy of the slab with one adsorbate, less those of the relaxed clean slab and the free adsorbate, so that a negative one means binding. It has no zero-point, thermal or spin–orbit term.", "method": "Plane-wave PAW DFT, with a dipole correction and Gaussian smearing of 0.2 eV, extrapolated to none. r²SCAN+rVV10 relaxed the slabs at a cutoff of 570 eV with a shifted 2×2 mesh, and their energies are single points with a shifted 4×4 mesh. rev-vdW-DF2 and vdW-DF2 each relaxed the lowest structure and its references again, with no search of its own (so a looser form may be lower in it) and with the slab scaled to its own lattice, at 510 eV (570 for vdW-DF2). The free adsorbate is in a box, at Γ with 0.01 eV of smearing. The DFT code's cutoffs are the middle of a smooth edge, and its single points have its search for lower electronic states. The slab's runs have no spin.", "slab": "The slab was cut from the bulk crystal, with 4 atomic layers. The lowest 2 are held at the bulk's places. Its cell has 64 Cu, and one adsorbate on one side, which is 1.14 per nm².", "search": "The learned potential PET-MAD with D3 and another learned potential proposed poses from 208 starts and 48 further moves. DFT took a few steps in 7 trials, and went on to relax 3. The search was for the whole molecule, and didn't look for its reactions, whose products may lie much lower. Starts were put in contact, so a barrier may lie between the gas and a structure here.", "known_errors": "Against 16 measured energies of NH₃ and small organic molecules on Cu, Ag, Au and Pt, r²SCAN+rVV10 failed our check. It missed them by 0.22 eV on average (31% of their mean), always binding too strongly, and changes between like cases by 0.22 eV (42%). The other methods' errors in the energies were 11% in rev-vdW-DF2, 34% in vdW-DF2 and 55% in RPBE (4 cases). None of those adsorbates had F. Against the RPA on its own structures, on Cu, Ru, Mo and TiN, r²SCAN+rVV10 bound molecules more strongly by 0.42 eV on average (44%, in 38 cases), and atoms and radicals by 0.45 eV (12%, in 17). rev-vdW-DF2 did so by 21% and 13%. In 70 random cases, two searches that were at least as thorough as this one differed by over 0.05 eV in five (by up to 1.2 eV, or about 50%), and in a sixth only one of them found a minimum with the molecule whole. So a lower structure is missed in a few per cent or more. In 25 cases, 1.3 to 2 times the area moved the energy by 0.02 eV on average (1%), and 0.19 at most. On ten metallic faces two more held layers moved CO's and O's energies by 0.06 eV on average (2%), and by 0.13 at most.", "doubts": ["Some of these results are doubtful; see the notes after them."], "adsorption_energy_eV": {"r²SCAN+rVV10": -2.78, "rev-vdW-DF2": -2.34, "vdW-DF2": null}, "why_null": {"vdW-DF2": "It didn't keep this form in that functional. It is split into F4I (bonded to the surface's Cu) and F (bonded to the surface's Cu). Within the adsorbate 1 I–F bond opened."}, "agreement": "The 2 functionals agree on the sign. They span 0.44 eV, or 16% of r²SCAN+rVV10's value.", "in_r²SCAN+rVV10": {"geometry": {"about": "A bond here is a distance within 0.4 Å of the sum of two covalent radii, or 0.3 Å with H.", "binding": "Its I is bonded to 1 Cu of the surface; 1 of its F is bonded to 2 Cu of the surface; 4 of its F are each bonded to 1 Cu of the surface.", "bonds_to_the_surface": {"adsorbate I (which had bonds to 5 F) to surface Cu": {"ang": [2.46], "bond_index_ICOBI": [0.24]}, "adsorbate F (which had bonds to 1 I) to surface Cu": {"ang": [2.1, 2.11, 2.12, 2.12, 2.27, 2.27], "bond_index_ICOBI": [0.1, 0.1, 0.1, 0.1, 0.07, 0.07]}}, "height_of_its_lowest_F_over_the_outermost_Cu_ang": 1.71, "its_most_changed_bonds_free_and_adsorbed_ang": {"I–F": [[1.891, 2.4], [1.891, 2.136], [1.892, 2.135], [1.828, 2.015]]}, "largest_move_in_the_slab_but_for_H_ang": {"Cu": 0.18}, "shortest_distance_to_its_periodic_images_ang": 6.07}, "parts_of_the_energy_eV": {"straining_the_slab": 0.21, "straining_the_adsorbate": 5.15, "between_its_periodic_images_without_the_slab": 0.01, "joining_the_two_in_those_shapes": -8.15}, "rVV10's_term_within_the_whole_eV": -0.53, "bader_charges_e": {"net_on_the_adsorbate's_atoms": -1.51, "at_its_closest_bonds_before_and_after": {"adsorbate I (which had bonds to 5 F)": [3.17, 1.91], "adsorbate F (which had bonds to 1 I)": [-0.64, -0.71], "surface Cu": [-0.03, 0.01]}}, "dipole_of_the_free_adsorbate_debye": 2.33, "work_function_clean_and_covered_eV": [4.93, 5.23], "d_band_centre_of_the_clean_site_from_the_fermi_level_eV": {"Cu": -2.61}, "vibrations": {"about": "Harmonic and unscaled. The slab is fixed but for atoms bonded to the adsorbate (unless 6.5 or more times as heavy as their partner), so some modes are partly the slab's. The zero-point change is with all of it fixed. The adsorbed list has only modes with over 12% of their kinetic energy on the adsorbate, so it may lack the Cu–I stretching against the surface, in which mostly the slab's lighter atom moves. Modes against the surface are rough, and those under 100 cm⁻¹ aren't listed.", "free_per_cm": [692, 625, 624, 601, 582, 356, 356, 304, 261, 197, 179, 179], "adsorbed_per_cm": [453, 427, 371, 336, 335, 306, 296, 272, 250, 235, 230, 195, 189, 155, 151, 149, 138, 127, 120, 114], "change_of_zero_point_energy_on_adsorption_eV": -0.06}, "other_relaxed_structures": [{"binding": "Its I is bonded to 1 Cu of the surface; 4 of its F are each bonded to 1 Cu of the surface.", "closest_bonds": ["adsorbate I (which had bonds to 5 F) to surface Cu, 2.45 Å", "adsorbate F (which had bonds to 1 I) to surface Cu, 2.01 Å"], "energy_from_the_same_zero_eV": -2.76}, {"binding": "It is split into F4I (bonded to the surface's Cu) and F (bonded to the surface's Cu). Within the adsorbate 1 I–F bond opened.", "energy_from_the_same_zero_eV": -2.78}], "structure": {"about": "In Å, from the slab's nearest atom, with z along the outward normal.", "cell_ang": [[10.07, 0.0, 0.0], [-5.035, 8.721, 0.0], [0.0, 0.0, 27.0]], "adsorbate": ["I -2.78 0.13 2.24", "F -0.76 -1.03 1.67", "F -3.16 -1.96 2.03", "F -1.16 1.50 2.03", "F -4.78 -0.12 2.22", "F -3.57 1.98 2.22"], "nearest_atoms_of_the_slab": ["Cu 0.00 0.00 0.00", "Cu -1.28 -2.21 0.00", "Cu -3.82 -2.22 0.03", "Cu -1.26 2.21 0.03", "Cu -5.15 0.01 -0.02", "Cu -3.86 2.25 -0.02", "Cu -2.63 0.04 -0.21", "Cu 1.26 -2.20 -0.07", "Cu -2.55 -4.38 -0.06", "Cu 1.24 2.19 -0.06", "Cu -6.34 -2.19 -0.05", "Cu -2.55 4.38 -0.05", "Cu -6.36 2.20 -0.06", "Cu -7.60 0.00 -0.06", "Cu -5.08 4.38 -0.06", "Cu -5.08 -4.36 -0.06", "Cu -0.04 -1.45 -2.06"]}}, "as_the_other_functionals_relaxed_it": {"rev-vdW-DF2": {"lattice_longer_by_percent": 1.3, "binding": "Its I is bonded to 1 Cu of the surface; 4 of its F are each bonded to 1 Cu of the surface; 1 of its F is bonded to 2 Cu of the surface.", "bond_from_its_I_to_Cu_ang": 2.49}}, "orbital_levels_from_the_vacuum_eV": {"about": "An empty level within 1.2 eV of the vacuum is left out.", "r²SCAN+rVV10": {"free_adsorbate": {"highest_filled": -9.46, "lowest_empty": -3.2}}}, "notes_on_the_results": {"doubts": ["It counts as whole, but has 1 I–F bond stretched by over 18%, and so has gone part of the way to a reaction."]}, "runs_below": "They are those on the slab with its adsorbate, and any that ran out of memory. The references' had like inputs, and are left out with their warnings. The first steps were stopped after six on purpose, which the DFT code can call a failure.", "run_times": ["relaxations with a learned potential, and not DFT (70 atoms): 16 s on one shared H100.", "search for poses with the learned potential PET-MAD-S 1.6.0 and D3 (70 atoms): 1,079 s on 16 vCPUs (AMD EPYC).", "r²SCAN+rVV10 first steps from several poses in the DFT code, 2 runs (70 atoms): 615 to 959 s each on 8 vCPUs (AMD EPYC).", "r²SCAN+rVV10 relaxation, 2 runs (70 atoms): 82 to 83 s each on 8 vCPUs (AMD EPYC).", "r²SCAN+rVV10 forces at displaced structures, for vibrations, in the DFT code (70 atoms): 5,421 s on 8 vCPUs (AMD EPYC).", "r²SCAN+rVV10 single point, 3 runs (70 atoms): 328 to 587 s each on 16 vCPUs (AMD EPYC).", "rev-vdW-DF2 relaxation (70 atoms): 130 s on 8 vCPUs (AMD EPYC).", "rev-vdW-DF2 single point (70 atoms): 76 s on 16 vCPUs (Intel Xeon).", "vdW-DF2 relaxation (70 atoms): 443 s on 8 vCPUs (AMD EPYC).", "vdW-DF2 single point (70 atoms): 91 s on 16 vCPUs (AMD EPYC)."]}